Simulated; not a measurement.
{"formula": "ScRh2Al", "space_group": "Fm-3m", "property": "surface energy and work function", "of": {"face": "(1 0 0)", "terminations": ["2 Rh, with ScAl at 1.55 Å beneath it as cut", "ScAl, with 2 Rh at 1.55 Å beneath it as cut"]}, "method": {"name": "r²SCAN on a slab", "program": "dft", "known_error": "In our r²SCAN tests, work functions were 0.2 eV too low on average and up to 0.7 (37 faces of 16 crystals), and five elements' mean surface energies within 21% of measurement; compounds' are untested."}, "notes": ["The surface stress is rough: in our test on one face of a metal, it went from 0.8 to 1.9 N/m with the mesh and the thickness.", "The cut breaks 20.9 Rh–Al (2.68 Å), 20.9 Sc–Rh (2.68 Å), 10.5 Rh–Rh (3.09 Å) and 10.5 Sc–Al (3.09 Å) bonds per nm², for the two new faces together.", "The slab's two sides differ, so its energy and stress are their means, and any pair of numbers is in the order of the terminations.", "The slab is bare and stoichiometric. A learned potential (PET-OMat) chose its cut and starting positions, from which r²SCAN relaxed it, with its middle held. A reconstruction may have been missed, and no other thickness was tried."], "values": {"mean_surface_energy_J_per_m2": 2.5, "work_function_eV": [4.04, 3.38], "mean_tensile_surface_stress_averaged_over_directions_N_per_m": 2.3, "outer_atoms_move_out_from_slab_middle_A": [{"Rh": -0.21}, {"Sc": 0.14, "Al": -0.11}]}, "structure": {"cell": {"a": 6.184}, "sites": [["Sc", "4a", 0, 0, 0], ["Rh", "8c", 0.25, 0.25, 0.25], ["Al", "4b", 0.5, 0.5, 0.5]], "relaxed_in": "r²SCAN", "starting_structure": "a calculated one from the Open Quantum Materials Database", "slab": {"atoms": 20, "thickness_A": 15.5, "surface_cell": {"a": 4.37, "b": 4.37, "gamma": 90.0}}}, "ground_state": {"method": "r²SCAN", "program": "dft", "energy_above_hull_meV_per_atom": 0, "magnetic_order": "none"}, "notes_on_the_results": {"notes": ["Another cut of this face gives 2.27 J/m²."]}, "run_times": {"this_property": ["The learned potential PET-OMat, first guess at the structure, which DFT may not use (4 atoms): 19 s on 4 vCPUs (AMD EPYC).", "The learned potential PET-OMat, screening and relaxations of candidate slabs, 3 runs (at most 112 atoms): from 20 s (1 face) to 53 s (8 faces) on 16 vCPUs, summing to 1.7 min.", "r²SCAN relaxation in a fixed cell, 5 runs (cell with vacuum): from 19 s (28 atoms, 54 k-points, 4 steps) to 64 s (32 atoms, 45 k-points, 6 steps) on 16 vCPUs, summing to 2.7 min.", "r²SCAN single point, 5 runs: from 17 s (28 atoms, 117 k-points, cell with vacuum) to 92 s (32 atoms, 104 k-points, cell with vacuum) on 16 vCPUs, summing to 3.1 min.", "r²SCAN single point, 5 runs: from 61 s (4 atoms, 3,211 k-points) to 1.9 min (4 atoms, 3,510 k-points) on 4 vCPUs (Intel Xeon), summing to 7.1 min.", "Together these used 2.5 vCPU-hours.", "These runs were for 5 cuts of its faces together."]}}